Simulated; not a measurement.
{"material": "amorphous Ba₀.₉Al₀.₁O₁.₀₅ on 3C-SiC", "family": "amorphous insulators on silicon, germanium and other cubic channels", "design": {"channel": "3C-SiC", "host": "Ba", "guest": "Al", "share": 0.1, "nitrogen": 0}, "what": "one periodic stack of amorphous Ba₀.₉Al₀.₁O₁.₀₅ and 3C-SiC(001), with two interfaces", "formula": "Al4Ba32C60O58Si70", "method": "A stack is periodic, with two abrupt interfaces on 3C-SiC(001), and has no native oxide, interlayer, hydrogen or fixed charge. Both of the channel's faces end in Si. The insulator has just enough extra anions to take the electrons of the faces' cut bonds. The insulator was melted and quenched between the faces by the learned potential PET-MAD, with every mass set to 25 u, under restraints that keep the channel whole, its back bonds free of anions, the anions apart and the film unpolarised. Then r²SCAN relaxed it for up to about eight steps at one k-point, with the channel's inner planes held, and lined up the two sides by the potentials at their atoms. The insulator's edges are medians over 6 cells of the glass alone, which PET-MAD quenched and r²SCAN relaxed. They are from PBE0 with 1/ε∞ of exact exchange, in one snapshot of PET-MAD's zero-point and 300 K vibrations. The channel's edges are HSE06's at r²SCAN's lattice, with the valence edge raised as spin–orbit coupling raises r²SCAN's. The code is our DFT code, but for the channel's lattice and spin–orbit shift and the glass's ε∞, which are VASP's.", "check_against_measurements": {"summary": "This method failed its check, against internal photoemission from one group on 12 channels and photoemission from seven groups on silicon. Between channels, a change in the insulator's conduction edge over the channel's valence edge was 0.68 eV off (root mean square), where 0.5 was allowed and predicting no change gives 0.70. A change of insulator was 0.69 eV off for electrons, against 0.64, and 0.87 for holes, against 0.92. Without silica, both were about twice as far off as predicting no change. Against internal photoemission, the conduction edges of insulators other than silica lay 0.5 eV too low on silicon, on average, and 0.5 eV too high on germanium. Barriers for holes were 0.7 eV too high on average, and Al₂O₃'s and HfO₂'s on silicon 0.9 to 2.3 eV too high. Nine of the alloy channels weren't compared, SiGe among them. The channel's gap, which the barrier for electrons subtracts, is unchecked, as are the density, the permittivity and the bonds.", "properties": {}}, "caveats": ["The potential feels no long-range field, and it sets where the ions near the interface end up, and so the interface's dipole. Melting eight pairs again in r²SCAN moved their mean barriers by up to 0.7 eV, and the standard errors leave that out.", "A stack has a gap if r²SCAN gives it over 0.3 eV at its one k-point. The others are averaged in, and the mean is unsound if they are the majority.", "By our own rule, a cell is partly crystallised if its cations' strongest Bragg peak is over half a perfect crystal's. Glassy ones have 0.15 to 0.4 of it, and some lie between.", "The hybrid's gaps of these glasses can miss those of real films by about 2 eV either way. Silica's is 9.9 eV against a measured 8.9 (Afanas'ev and Stesmans, 2000)."], "this_stack": {"electron_barrier_ev": 1.737, "hole_barrier_ev": 0.152, "r2scan_gap_at_one_k_point_ev": 1.856}, "mean_of_all_stacks": {"electron_barrier_ev": 1.633, "hole_barrier_ev": 0.257, "percent_with_a_gap": 100.0}, "partly_crystallised": false, "strongest_bragg_peak_of_the_cations": 0.245, "mean_atom_of_the_channel_faces": {"bonds_to_insulator_anions": 2.0, "bonds_to_insulator_cations": 0.0, "bonds_along_the_face": 0.0, "share_with_under_four_bonds": 0.0}, "largest_force_left_ev_angstrom": 0.109, "quench_ps": 13.8, "structure_from_learned_potential": {"lattice_angstrom": [[8.708, 4.354, 0.0], [-4.354, 8.708, 0.0], [0.0, 0.0, 38.229]], "sites_fractional": [["Si", 0.9814, 0.9959, 0.3381], ["Si", 0.2706, 0.084, 0.3455], ["Si", 0.2007, 0.3989, 0.3394], ["Si", 0.4841, 0.4931, 0.3383], ["Si", 0.4148, 0.8064, 0.3389], ["Si", 0.6969, 0.9012, 0.3387], ["Si", 0.6297, 0.213, 0.3458], ["Si", 0.9158, 0.3057, 0.338], ["Si", 0.7635, 0.5996, 0.3447], ["Si", 0.1317, 0.7092, 0.3459], ["C", 0.2492, 0.2431, 0.3148], ["C", 0.3476, 0.9533, 0.3134], ["C", 0.4494, 0.6498, 0.3119], ["C", 0.5515, 0.3451, 0.3137], ["C", 0.6494, 0.0573, 0.3143], ["C", 0.7446, 0.7472, 0.3131], ["C", 0.8491, 0.4597, 0.3151], ["C", 0.9497, 0.1511, 0.3108], ["C", 0.0495, 0.8431, 0.3146], ["C", 0.1526, 0.5551, 0.3147], ["Si", 0.1017, 0.1987, 0.2839], ["Si", 0.1991, 0.899, 0.2846], ["Si", 0.2992, 0.6012, 0.284], ["Si", 0.4008, 0.2943, 0.2853], ["Si", 0.4984, 0.0053, 0.2853], ["Si", 0.5989, 0.699, 0.2835], ["Si", 0.7, 0.4009, 0.2848], ["Si", 0.7976, 0.1014, 0.2838], ["Si", 0.8996, 0.7948, 0.2852], ["Si", 0.9998, 0.5063, 0.2855], ["C", 0.15, 0.05, 0.2563], ["C", 0.45, 0.15, 0.2563], ["C", 0.35, 0.45, 0.2563], ["C", 0.65, 0.55, 0.2563], ["C", 0.55, 0.85, 0.2563], ["C", 0.85, 0.95, 0.2563], ["C", 0.75, 0.25, 0.2563], ["C", 0.05, 0.35, 0.2563], ["C", 0.95, 0.65, 0.2563], ["C", 0.25, 0.75, 0.2563], ["Si", 0.0, 0.0, 0.2278], ["Si", 0.3, 0.1, 0.2278], ["Si", 0.2, 0.4, 0.2278], ["Si", 0.5, 0.5, 0.2278], ["Si", 0.4, 0.8, 0.2278], ["Si", 0.7, 0.9, 0.2278], ["Si", 0.6, 0.2, 0.2278], ["Si", 0.9, 0.3, 0.2278], ["Si", 0.8, 0.6, 0.2278], ["Si", 0.1, 0.7, 0.2278], ["C", 0.25, 0.25, 0.1993], ["C", 0.35, 0.95, 0.1993], ["C", 0.45, 0.65, 0.1993], ["C", 0.55, 0.35, 0.1993], ["C", 0.65, 0.05, 0.1993], ["C", 0.75, 0.75, 0.1993], ["C", 0.85, 0.45, 0.1993], ["C", 0.95, 0.15, 0.1993], ["C", 0.05, 0.85, 0.1993], ["C", 0.15, 0.55, 0.1993], ["Si", 0.1, 0.2, 0.1708], ["Si", 0.2, 0.9, 0.1708], ["Si", 0.3, 0.6, 0.1708], ["Si", 0.4, 0.3, 0.1708], ["Si", 0.5, 1.0, 0.1708], ["Si", 0.6, 0.7, 0.1708], ["Si", 0.7, 0.4, 0.1708], ["Si", 0.8, 0.1, 0.1708], ["Si", 0.9, 0.8, 0.1708], ["Si", 1.0, 0.5, 0.1708], ["C", 0.15, 0.05, 0.1424], ["C", 0.45, 0.15, 0.1424], ["C", 0.35, 0.45, 0.1424], ["C", 0.65, 0.55, 0.1424], ["C", 0.55, 0.85, 0.1424], ["C", 0.85, 0.95, 0.1424], ["C", 0.75, 0.25, 0.1424], ["C", 0.05, 0.35, 0.1424], ["C", 0.95, 0.65, 0.1424], ["C", 0.25, 0.75, 0.1424], ["Si", 0.0, 0.0, 0.1139], ["Si", 0.3, 0.1, 0.1139], ["Si", 0.2, 0.4, 0.1139], ["Si", 0.5, 0.5, 0.1139], ["Si", 0.4, 0.8, 0.1139], ["Si", 0.7, 0.9, 0.1139], ["Si", 0.6, 0.2, 0.1139], ["Si", 0.9, 0.3, 0.1139], ["Si", 0.8, 0.6, 0.1139], ["Si", 0.1, 0.7, 0.1139], ["C", 0.25, 0.25, 0.0854], ["C", 0.35, 0.95, 0.0854], ["C", 0.45, 0.65, 0.0854], ["C", 0.55, 0.35, 0.0854], ["C", 0.65, 0.05, 0.0854], ["C", 0.75, 0.75, 0.0854], ["C", 0.85, 0.45, 0.0854], ["C", 0.95, 0.15, 0.0854], ["C", 0.05, 0.85, 0.0854], ["C", 0.15, 0.55, 0.0854], ["Si", 0.0999, 0.1967, 0.0578], ["Si", 0.1956, 0.8974, 0.0556], ["Si", 0.2971, 0.6013, 0.0571], ["Si", 0.4021, 0.2991, 0.0573], ["Si", 0.5038, 0.0021, 0.0556], ["Si", 0.5993, 0.7047, 0.0577], ["Si", 0.6968, 0.4018, 0.0587], ["Si", 0.7961, 0.099, 0.0551], ["Si", 0.9024, 0.8022, 0.0551], ["Si", 0.003, 0.4995, 0.0587], ["C", 0.1459, 0.0492, 0.0269], ["C", 0.4553, 0.1538, 0.0261], ["C", 0.3498, 0.45, 0.0301], ["C", 0.6465, 0.5518, 0.0311], ["C", 0.5519, 0.851, 0.0266], ["C", 0.8475, 0.9506, 0.0226], ["C", 0.7428, 0.2582, 0.0291], ["C", 0.0529, 0.3499, 0.0311], ["C", 0.9569, 0.6437, 0.029], ["C", 0.2429, 0.7461, 0.0255], ["Si", 0.9939, 0.0279, 0.9945], ["Si", 0.3006, 0.0966, 0.0013], ["Si", 0.2065, 0.3825, 0.0031], ["Si", 0.4931, 0.5177, 0.0032], ["Si", 0.3976, 0.8032, 0.0008], ["Si", 0.6995, 0.8733, 0.9925], ["Si", 0.5972, 0.2367, 0.996], ["Si", 0.8963, 0.3161, 0.0058], ["Si", 0.8025, 0.5881, 0.0061], ["Si", 0.1004, 0.6629, 0.9949], ["Ba", 0.5814, 0.4497, 0.6959], ["O", 0.1588, 0.1707, 0.456], ["O", 0.0483, 0.0727, 0.6531], ["O", 0.2153, 0.002, 0.7137], ["O", 0.3436, 0.4457, 0.3616], ["Ba", 0.703, 0.2647, 0.5176], ["Ba", 0.6626, 0.5328, 0.4389], ["O", 0.2525, 0.2412, 0.9803], ["O", 0.9534, 0.6938, 0.5648], ["O", 0.046, 0.7168, 0.9583], ["Ba", 0.1966, 0.6246, 0.4754], ["O", 0.6426, 0.7179, 0.7051], ["O", 0.7321, 0.5029, 0.642], ["Ba", 0.7144, 0.5576, 0.5786], ["Ba", 0.0912, 0.5015, 0.864], ["O", 0.7628, 0.0088, 0.5076], ["O", 0.1459, 0.3869, 0.8096], ["Ba", 0.0022, 0.3574, 0.4365], ["O", 0.839, 0.9509, 0.3597], ["O", 0.1554, 0.2571, 0.711], ["O", 0.515, 0.4287, 0.5419], ["Ba", 0.1545, 0.8674, 0.9086], ["O", 0.757, 0.7152, 0.9819], ["Ba", 0.7151, 0.062, 0.433], ["O", 0.6721, 0.4028, 0.768], ["Ba", 0.7891, 0.9288, 0.8323], ["O", 0.366, 0.5687, 0.7269], ["O", 0.9382, 0.5701, 0.7147], ["Ba", 0.9619, 0.331, 0.7577], ["O", 0.8553, 0.3407, 0.5692], ["Ba", 0.3859, 0.4233, 0.7793], ["O", 0.3638, 0.1725, 0.7657], ["Al", 0.4804, 0.566, 0.5132], ["O", 0.1279, 0.8764, 0.5], ["O", 0.1636, 0.5125, 0.9792], ["O", 0.5645, 0.2023, 0.3832], ["Ba", 0.3276, 0.2613, 0.5146], ["O", 0.2573, 0.0591, 0.8743], ["Ba", 0.6632, 0.1079, 0.7472], ["O", 0.4483, 0.2018, 0.6944], ["O", 0.8105, 0.6573, 0.3818], ["Ba", 0.163, 0.5055, 0.6873], ["O", 0.7688, 0.3047, 0.4549], ["Al", 0.3095, 0.1592, 0.7219], ["O", 0.9024, 0.1175, 0.7182], ["Ba", 0.7299, 0.3106, 0.8351], ["O", 0.5569, 0.8517, 0.3608], ["O", 0.7883, 0.257, 0.3618], ["O", 0.1112, 0.043, 0.3615], ["O", 0.943, 0.1873, 0.9825], ["Ba", 0.8281, 0.6503, 0.9179], ["Ba", 0.1726, 0.1207, 0.8162], ["Ba", 0.4304, 0.8162, 0.7316], ["O", 0.6791, 0.1002, 0.8722], ["O", 0.6367, 0.88, 0.7779], ["O", 0.4467, 0.6579, 0.9801], ["O", 0.616, 0.5355, 0.362], ["Ba", 0.4867, 0.0638, 0.9129], ["Al", 0.9301, 0.7222, 0.412], ["O", 0.1126, 0.4092, 0.5013], ["O", 0.9696, 0.7527, 0.8706], ["O", 0.6561, 0.9141, 0.9538], ["O", 0.4833, 0.0979, 0.4723], ["Ba", 0.083, 0.4704, 0.566], ["O", 0.057, 0.3522, 0.3612], ["Al", 0.0636, 0.0937, 0.6984], ["Ba", 0.8376, 0.7144, 0.6665], ["O", 0.9215, 0.8844, 0.4297], ["Ba", 0.875, 0.7718, 0.5014], ["O", 0.2264, 0.1015, 0.5622], ["Ba", 0.3878, 0.2667, 0.4275], ["O", 0.6465, 0.1752, 0.96], ["O", 0.2835, 0.7613, 0.3625], ["Ba", 0.0239, 0.1141, 0.513], ["Ba", 0.2604, 0.1728, 0.6288], ["O", 0.6276, 0.6656, 0.5027], ["O", 0.8755, 0.4134, 0.8841], ["Ba", 0.7671, 0.6591, 0.76], ["Ba", 0.5163, 0.9139, 0.5147], ["O", 0.3475, 0.9502, 0.9785], ["O", 0.8847, 0.1444, 0.8072], ["O", 0.4275, 0.4899, 0.4723], ["O", 0.3529, 0.6797, 0.5292], ["O", 0.1188, 0.3847, 0.6291], ["O", 0.0687, 0.6817, 0.3839], ["Ba", 0.8822, 0.274, 0.6341], ["Ba", 0.1792, 0.8374, 0.5628], ["O", 0.023, 0.9829, 0.9552], ["O", 0.8491, 0.4523, 0.9818], ["O", 0.3394, 0.0818, 0.3825], ["O", 0.537, 0.3868, 0.9797], ["Ba", 0.1828, 0.9494, 0.4308], ["Ba", 0.857, 0.172, 0.9188], ["O", 0.926, 0.6074, 0.4468]]}, "structure_after_r2scan": {"lattice_angstrom": [[8.708, 4.354, 0.0], [-4.354, 8.708, 0.0], [0.0, 0.0, 38.229]], "sites_fractional": [["Si", 0.9834, 0.9956, 0.3384], ["Si", 0.2729, 0.0835, 0.3454], ["Si", 0.2019, 0.3989, 0.3396], ["Si", 0.4857, 0.4932, 0.3388], ["Si", 0.4152, 0.8067, 0.3387], ["Si", 0.698, 0.901, 0.3391], ["Si", 0.6308, 0.2115, 0.3467], ["Si", 0.9164, 0.3057, 0.3382], ["Si", 0.7661, 0.5988, 0.3454], ["Si", 0.132, 0.7064, 0.3453], ["C", 0.2498, 0.243, 0.3147], ["C", 0.3485, 0.9532, 0.3131], ["C", 0.4503, 0.6493, 0.312], ["C", 0.5519, 0.3444, 0.3142], ["C", 0.6504, 0.0569, 0.3144], ["C", 0.7459, 0.7466, 0.3135], ["C", 0.8501, 0.4596, 0.315], ["C", 0.9503, 0.1507, 0.3111], ["C", 0.0499, 0.8427, 0.3146], ["C", 0.1538, 0.554, 0.3143], ["Si", 0.1019, 0.1984, 0.2842], ["Si", 0.1995, 0.899, 0.2848], ["Si", 0.3001, 0.6012, 0.2841], ["Si", 0.4014, 0.2943, 0.2857], ["Si", 0.4993, 0.0055, 0.2855], ["Si", 0.5997, 0.6988, 0.2839], ["Si", 0.7003, 0.4008, 0.2853], ["Si", 0.7982, 0.1016, 0.2842], ["Si", 0.8998, 0.7947, 0.2854], ["Si", 0.0002, 0.506, 0.2856], ["C", 0.15, 0.05, 0.2563], ["C", 0.45, 0.15, 0.2563], ["C", 0.35, 0.45, 0.2563], ["C", 0.65, 0.55, 0.2563], ["C", 0.55, 0.85, 0.2563], ["C", 0.85, 0.95, 0.2563], ["C", 0.75, 0.25, 0.2563], ["C", 0.05, 0.35, 0.2563], ["C", 0.95, 0.65, 0.2563], ["C", 0.25, 0.75, 0.2563], ["Si", 0.0, 0.0, 0.2278], ["Si", 0.3, 0.1, 0.2278], ["Si", 0.2, 0.4, 0.2278], ["Si", 0.5, 0.5, 0.2278], ["Si", 0.4, 0.8, 0.2278], ["Si", 0.7, 0.9, 0.2278], ["Si", 0.6, 0.2, 0.2278], ["Si", 0.9, 0.3, 0.2278], ["Si", 0.8, 0.6, 0.2278], ["Si", 0.1, 0.7, 0.2278], ["C", 0.25, 0.25, 0.1993], ["C", 0.35, 0.95, 0.1993], ["C", 0.45, 0.65, 0.1993], ["C", 0.55, 0.35, 0.1993], ["C", 0.65, 0.05, 0.1993], ["C", 0.75, 0.75, 0.1993], ["C", 0.85, 0.45, 0.1993], ["C", 0.95, 0.15, 0.1993], ["C", 0.05, 0.85, 0.1993], ["C", 0.15, 0.55, 0.1993], ["Si", 0.1, 0.2, 0.1708], ["Si", 0.2, 0.9, 0.1708], ["Si", 0.3, 0.6, 0.1708], ["Si", 0.4, 0.3, 0.1708], ["Si", 0.5, 1.0, 0.1708], ["Si", 0.6, 0.7, 0.1708], ["Si", 0.7, 0.4, 0.1708], ["Si", 0.8, 0.1, 0.1708], ["Si", 0.9, 0.8, 0.1708], ["Si", 1.0, 0.5, 0.1708], ["C", 0.15, 0.05, 0.1424], ["C", 0.45, 0.15, 0.1424], ["C", 0.35, 0.45, 0.1424], ["C", 0.65, 0.55, 0.1424], ["C", 0.55, 0.85, 0.1424], ["C", 0.85, 0.95, 0.1424], ["C", 0.75, 0.25, 0.1424], ["C", 0.05, 0.35, 0.1424], ["C", 0.95, 0.65, 0.1424], ["C", 0.25, 0.75, 0.1424], ["Si", 0.0, 0.0, 0.1139], ["Si", 0.3, 0.1, 0.1139], ["Si", 0.2, 0.4, 0.1139], ["Si", 0.5, 0.5, 0.1139], ["Si", 0.4, 0.8, 0.1139], ["Si", 0.7, 0.9, 0.1139], ["Si", 0.6, 0.2, 0.1139], ["Si", 0.9, 0.3, 0.1139], ["Si", 0.8, 0.6, 0.1139], ["Si", 0.1, 0.7, 0.1139], ["C", 0.25, 0.25, 0.0854], ["C", 0.35, 0.95, 0.0854], ["C", 0.45, 0.65, 0.0854], ["C", 0.55, 0.35, 0.0854], ["C", 0.65, 0.05, 0.0854], ["C", 0.75, 0.75, 0.0854], ["C", 0.85, 0.45, 0.0854], ["C", 0.95, 0.15, 0.0854], ["C", 0.05, 0.85, 0.0854], ["C", 0.15, 0.55, 0.0854], ["Si", 0.0998, 0.1967, 0.0576], ["Si", 0.1962, 0.8977, 0.0556], ["Si", 0.2975, 0.6009, 0.0571], ["Si", 0.4029, 0.2987, 0.057], ["Si", 0.5042, 0.0017, 0.0554], ["Si", 0.5997, 0.7039, 0.0575], ["Si", 0.6967, 0.4015, 0.0585], ["Si", 0.7967, 0.0988, 0.0549], ["Si", 0.9023, 0.8017, 0.0549], ["Si", 0.0029, 0.4995, 0.0586], ["C", 0.1471, 0.0491, 0.0272], ["C", 0.4566, 0.1532, 0.0258], ["C", 0.3501, 0.4499, 0.0303], ["C", 0.6469, 0.5516, 0.031], ["C", 0.5526, 0.8498, 0.027], ["C", 0.8485, 0.9496, 0.0227], ["C", 0.7434, 0.258, 0.0293], ["C", 0.0529, 0.3499, 0.0313], ["C", 0.9563, 0.6434, 0.0292], ["C", 0.2439, 0.7463, 0.026], ["Si", 0.9962, 0.0261, 0.9949], ["Si", 0.3011, 0.0969, 0.0013], ["Si", 0.2063, 0.3833, 0.0034], ["Si", 0.4933, 0.5164, 0.0031], ["Si", 0.3987, 0.8028, 0.0011], ["Si", 0.7001, 0.872, 0.9929], ["Si", 0.6001, 0.2361, 0.9955], ["Si", 0.8967, 0.3149, 0.0058], ["Si", 0.8025, 0.5889, 0.0056], ["Si", 0.1018, 0.6641, 0.9959], ["Ba", 0.6524, 0.4089, 0.6992], ["O", 0.1711, 0.1407, 0.4551], ["O", 0.1354, 0.0293, 0.6512], ["O", 0.2857, 0.9696, 0.7171], ["O", 0.3444, 0.4456, 0.3616], ["Ba", 0.732, 0.235, 0.5197], ["Ba", 0.6821, 0.5027, 0.4397], ["O", 0.2522, 0.2422, 0.9808], ["O", 0.9759, 0.6627, 0.5695], ["O", 0.0496, 0.7213, 0.9596], ["Ba", 0.2223, 0.6042, 0.4779], ["O", 0.7226, 0.6809, 0.7036], ["O", 0.7945, 0.4469, 0.6433], ["Ba", 0.75, 0.514, 0.5814], ["Ba", 0.13, 0.491, 0.8632], ["O", 0.7864, 0.9834, 0.5081], ["O", 0.1937, 0.3746, 0.8093], ["Ba", 0.0265, 0.3402, 0.4373], ["O", 0.8405, 0.9509, 0.36], ["O", 0.2378, 0.2245, 0.7059], ["O", 0.546, 0.4032, 0.5436], ["Ba", 0.1757, 0.8642, 0.9117], ["O", 0.7585, 0.7153, 0.981], ["Ba", 0.7317, 0.0435, 0.4345], ["O", 0.7539, 0.3798, 0.7651], ["Ba", 0.8304, 0.9047, 0.8332], ["O", 0.4369, 0.536, 0.7267], ["O", 0.0203, 0.532, 0.7117], ["Ba", 0.0346, 0.3087, 0.7526], ["O", 0.9, 0.3004, 0.5693], ["Ba", 0.4406, 0.4046, 0.7809], ["O", 0.4069, 0.1615, 0.769], ["Al", 0.5075, 0.5423, 0.5156], ["O", 0.1498, 0.8487, 0.5022], ["O", 0.1629, 0.5138, 0.9799], ["O", 0.5703, 0.1974, 0.3846], ["Ba", 0.3593, 0.2395, 0.5172], ["O", 0.286, 0.0441, 0.8756], ["Ba", 0.7482, 0.0725, 0.7448], ["O", 0.535, 0.1479, 0.7011], ["O", 0.8146, 0.6517, 0.3829], ["Ba", 0.243, 0.4743, 0.6835], ["O", 0.7989, 0.2792, 0.4568], ["Al", 0.3805, 0.1267, 0.7243], ["O", 0.9799, 0.0924, 0.7137], ["Ba", 0.7904, 0.2878, 0.8301], ["O", 0.557, 0.8513, 0.3607], ["O", 0.7889, 0.2587, 0.362], ["O", 0.1139, 0.0421, 0.3616], ["O", 0.9441, 0.1847, 0.9834], ["Ba", 0.8585, 0.6295, 0.9178], ["Ba", 0.2156, 0.1025, 0.8157], ["Ba", 0.507, 0.7856, 0.7292], ["O", 0.7142, 0.0878, 0.8699], ["O", 0.7044, 0.8442, 0.7763], ["O", 0.4464, 0.6571, 0.9805], ["O", 0.6175, 0.536, 0.3624], ["Ba", 0.5129, 0.0597, 0.9104], ["Al", 0.9399, 0.7058, 0.413], ["O", 0.1429, 0.3838, 0.5015], ["O", 0.0064, 0.7324, 0.8717], ["O", 0.6502, 0.9162, 0.9552], ["O", 0.5056, 0.0828, 0.4737], ["Ba", 0.1177, 0.4482, 0.5662], ["O", 0.0583, 0.352, 0.361], ["Al", 0.144, 0.0596, 0.6963], ["Ba", 0.9105, 0.6616, 0.6621], ["O", 0.9376, 0.8681, 0.4307], ["Ba", 0.895, 0.7451, 0.5042], ["O", 0.3156, 0.0532, 0.563], ["Ba", 0.3973, 0.2484, 0.4302], ["O", 0.6557, 0.1794, 0.9595], ["O", 0.2829, 0.7624, 0.3618], ["Ba", 0.0484, 0.0863, 0.5106], ["Ba", 0.3382, 0.1446, 0.6272], ["O", 0.6506, 0.6447, 0.5048], ["O", 0.913, 0.401, 0.8839], ["Ba", 0.8519, 0.6368, 0.7574], ["Ba", 0.5331, 0.8941, 0.5169], ["O", 0.3478, 0.9495, 0.9793], ["O", 0.9371, 0.1111, 0.8048], ["O", 0.4527, 0.4683, 0.4746], ["O", 0.3756, 0.6499, 0.5323], ["O", 0.185, 0.3499, 0.6261], ["O", 0.073, 0.6705, 0.3831], ["Ba", 0.9518, 0.2283, 0.6341], ["Ba", 0.2091, 0.8143, 0.5653], ["O", 0.0311, 0.984, 0.9557], ["O", 0.8505, 0.4516, 0.982], ["O", 0.344, 0.0783, 0.3821], ["O", 0.5367, 0.3855, 0.9798], ["Ba", 0.1978, 0.9237, 0.4286], ["Ba", 0.8748, 0.1689, 0.9185], ["O", 0.9406, 0.5881, 0.4472]]}, "definitions": "The barrier for holes is the channel's valence edge less the insulator's, and that for electrons is the insulator's conduction edge less the channel's. By our own rule, the glass's valence edge passes over one filled level for every 20 anions, which in oxides usually puts it 0.2 to 0.7 eV under the highest, and with nitrogen can put it further. Its conduction edge passes over up to as many empty levels that are spread over fewer than ten atoms.", "run_times": ["r²SCAN and HSE06 on the channel's crystal in our DFT code (8 atoms): 9 s on 16 vCPUs (AMD EPYC).", "melt, quench and vibrations of the glass with PET-MAD, 6 runs (90 atoms): 2,175 to 2,946 s each on 4 vCPUs (AMD EPYC).", "r²SCAN relaxation of the glass in our DFT code, 6 runs (90 atoms): 245 to 1,020 s each on 16 vCPUs (AMD EPYC, Intel Xeon).", "levels of the glass in our DFT code, once with HSE06 and twice with dielectric-dependent PBE0, 6 runs (90 atoms): 290 to 783 s each on 16 vCPUs (AMD EPYC, Intel Xeon).", "melt and quench of the insulator on the channel with PET-MAD, 10 runs (224 atoms): 1,089 to 1,549 s each on 16 vCPUs (AMD EPYC).", "r²SCAN relaxation of the stack in our DFT code, 10 runs (224 atoms): 145 to 500 s each on 16 vCPUs (AMD EPYC, Intel Xeon)."]}